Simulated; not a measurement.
{"formula": "Rb3ScF6", "space_group": "Fm-3m", "property": "dielectric response", "method": {"name": "r²SCAN perturbation theory, at 0 K", "program": "dft"}, "notes": ["The indices and the reflectance, at normal incidence, hold well below the gap and above the vibrations, and the polarisability is by Clausius and Mossotti's relation.", "Tensors have x along a and y in the plane of a and b, and a Born tensor is that of the atom at its site's listed position, with a row for each direction of the field. An element's sites are numbered in the structure's order.", "The listed frequencies are harmonic, at Γ and transverse, with each degenerate set given once, and a negative one is imaginary. Stability away from Γ wasn't calculated.", "The remaining notes are on the crystal's structure and ground state.", "The gap of a halide in r²SCAN is typically 25 to 35% too narrow, by our tests."], "values": {"static_permittivity": null, "electronic_permittivity": 2.04, "ionic_permittivity": null, "refractive_index": 1.43, "principal_refractive_indices": [1.427, 1.427, 1.427], "birefringence": 0.0, "reflectance_below_the_gap": 0.031, "electronic_polarisability_Å3_per_formula_unit": 12.1, "static_permittivity_tensor": null, "electronic_permittivity_tensor": [[2.04, 0, 0], [0, 2.04, 0], [0, 0, 2.04]], "born_charges_e": [{"site": "Rb1", "mean": 1.28}, {"site": "Rb2", "mean": 1.21}, {"site": "Sc", "mean": 3.36}, {"site": "F", "mean": -1.18, "tensor": [[-1.81, 0, 0], [0, -0.86, 0], [0, 0, -0.86]]}], "infrared_active_frequencies_cm-1": [-7, 123, 256, 480], "permittivity_that_each_adds": null, "other_optical_frequencies_cm-1": [-90, 31, 82, 208, 419, 530], "highest_polar_longitudinal_frequency_cm-1": 557}, "structure": {"cell": {"a": 9.254}, "sites": [["Rb", "4a", 0, 0, 0], ["Rb", "8c", 0.25, 0.25, 0.25], ["Sc", "4b", 0.5, 0.5, 0.5], ["F", "24e", 0.2828, 0, 0]], "relaxed_in": "r²SCAN", "starting_structure": "a calculated one from the Open Quantum Materials Database"}, "ground_state": {"method": "r²SCAN", "program": "dft", "energy_above_hull_meV_per_atom": 30, "magnetic_order": "none"}, "notes_on_the_results": {"notes": ["The static permittivity is too unsure to count as a result. A vibration at Γ is imaginary, at 90i cm⁻¹, so in r²SCAN the crystal would distort, unless zero-point motion or heat holds it. The ions' response holds only at a minimum. Moving the atoms along the vibration at 90i cm⁻¹ would lower the space group to I4/m, R-3 or C2/m, or further, depending on how its components are combined. From the electrons and the real vibrations alone, the static permittivity would be 3.91. That leaves out a polar vibration that came out imaginary or at zero, so a real crystal's value may be far higher for a field along that vibration's dipole.", "The lowest optical vibration's kinetic energy is 100% F, and the highest one's 100% F.", "The structure's symmetry forbids piezoelectricity.", "The remaining notes are on the crystal's structure and ground state.", "The crystal lies 30 meV per atom above another structure of this formula, one built by analogy with a form of Na₃ScF₆, in space group P2_1/c."], "on_the_method": {"known_error": "In our tests against measurements, in r²SCAN, electronic permittivities under 5, in transition metals' compounds, were typically 10% off (4 crystals)."}}, "run_times": {"this_property": ["r²SCAN DFPT Γ-point phonons, permittivity and Born charges with their ground state (10 atoms, 4×4×4 k-mesh, further k-points of its own for the field's response): 17 s on 16 vCPUs (AMD EPYC)."]}}